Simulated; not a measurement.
{"material": "amorphous SiO₂/largely crystalline HfO₂ with an oxide layer of 75% Sr and 25% Sn", "family": "dipole layers between amorphous silica and largely crystalline hafnia", "design": {"dopant": "Sr", "codopant": "Sn", "share": 25}, "added_cations_1e14_per_cm2": {"Sn": 1.81, "Sr": 5.44}, "method": "Learned potentials made this structure. NEP89 quenched the two films, and PET-MAD relaxed them, and then, with every mass set to 25 u, melted the middle of the stack at 5000 K, held it at 3200 K for 4.5 ps, cooled it to 1400 K in 9 ps and then to 100 K, and relaxed it. r²SCAN at 500 eV (PAW, Γ point, dipole correction) then relaxed it for up to 12 steps, towards 0.12 eV/Å. Atoms tagged 0 stayed where the potentials put them, and those tagged 2 moved as one body. The undoped stacks' and crystalline oxides' values were calculated beforehand in the DFT code, with the same PAW files. A threshold shift is the vacuum step of a blank, which is the same stack with a layer of HfO₂, less this stack's.", "check_against_measurements": "This method missed its check: for six elements, differences between mean shifts were 0.32 V off, where 0.25 was allowed and predicting no change gives 0.44. That supports a large change's direction, and not its size. The other quantities are unchecked. No measured shift was compared for Sn. Measured with Sr alone, in other stacks: the most negative of five caps of unknown dose (Kirsch et al., Applied Physics Letters, 2008), whose shifts were 0.25 to 0.6 V in size (Sivasubramani et al., VLSI Symposium 2007).", "limits": "There is no silicon channel, gate metal or fixed charge, and the layer was put at the interface by hand. The potentials have no explicit long-range electrostatics. PET-MAD's energies favour large dipoles more than r²SCAN's do, so it probably exaggerates differences between layers. The slab's free faces can set its gap. The melt's height is fixed by an assumed volume for each oxide, which the added thickness mostly repeats.", "note": "This is one small glass. Its step scatters from glass to glass by 0.6 to 1.2 V, depending on the layer, so only the mean of many is a prediction. A state's shares are as the DFT code divides it among the atoms, and another division would give other shares.", "zero_of_the_shifts": "The blank only adds HfO₂ to HfO₂, which should shift nothing, yet its vacuum step lies 0.26 ± 0.05 V from that of the stack with no layer, for an unknown cause. So the zero of these shifts is unsure by about that much, and those from the blank were mostly more negative than the measured ones.", "threshold_shift_of_all_cells_V": {"mean": -0.89, "standard_error": 0.088, "cells": 121, "mean_from_the_stack_with_no_layer": -0.623}, "r2SCAN": {"vacuum_step_hafnia_less_silica_eV": 0.631, "slab_gap_eV": 2.3, "highest_filled_state_shares": {"O": 0.96, "Si": 0.0, "Hf": 0.04, "Sn": 0.0, "Sr": 0.0}, "lowest_empty_state_shares": {"O": 0.58, "Si": 0.09, "Hf": 0.0, "Sn": 0.31, "Sr": 0.02}, "threshold_shift_V": -1.922, "largest_force_left_eV_per_angstrom": 0.496, "dopants": {"Sn": {"effective_coordination_number": 4.13, "oxygen_bond_angstrom": 1.963, "share_of_its_oxygens_on_Si": 0.67, "share_of_its_oxygens_on_Hf": 0.22}, "Sr": {"effective_coordination_number": 5.66, "oxygen_bond_angstrom": 2.519, "share_of_its_oxygens_on_Si": 0.62, "share_of_its_oxygens_on_Hf": 0.5}}, "Si_O_Si_bridges": 40, "oxygens_on_one_Si": 16, "O_O_bonds": 0}, "structure_from_the_learned_potentials": {"cell_angstrom": [10.5, 10.5, 29.0], "elements": "O Si O Si O O O Si Si Si Si O O O O O O O Si O O O O O O O O Si Si O O O Si Si Si Si O O O O O Si O Si Si O O Si O O O Si Si Si O O Si O O O O O O O O O O Si Si O O Si O O O Hf Hf O O O O Hf Hf O O Hf O O O Hf Hf O Hf O O O O O O Hf Hf Hf O Hf Hf O O O O O O O O O Hf Hf Hf O O O O Hf Hf O O O Hf O O Hf O Hf Hf O Hf O O O O Hf O O O O Sn O Sr O O Sr Sn Sr O O O Sr O O Sr Sr O O", "tags": "000111001000100001110011001000101100001100001110000111111100111110111110122111221122221221111121112222111211111111122221222222111121212122122222111111111111111111", "positions_angstrom": [[5.39, 8.342, 5.708], [2.246, 3.444, 5.791], [2.34, 6.485, 7.775], [0.37, 8.378, 11.195], [8.961, 5.03, 10.551], [5.323, 3.85, 16.454], [1.194, 2.421, 5.074], [0.856, 8.887, 6.29], [7.746, 4.151, 9.898], [4.861, 2.137, 6.406], [2.404, 6.354, 6.146], [0.125, 1.775, 7.399], [9.96, 2.1, 14.912], [1.341, 10.381, 5.852], [5.27, 7.155, 8.023], [6.27, 3.005, 6.418], [5.158, 4.375, 8.266], [3.754, 5.485, 10.366], [3.596, 1.831, 9.37], [1.824, 10.409, 15.332], [3.773, 2.955, 5.499], [7.704, 4.504, 8.302], [7.456, 2.836, 14.748], [3.908, 9.282, 12.855], [3.962, 6.274, 5.778], [1.108, 8.76, 7.887], [1.787, 8.015, 10.285], [6.443, 4.4, 7.271], [5.823, 9.786, 6.321], [7.312, 9.922, 5.732], [8.473, 1.513, 12.69], [1.628, 7.661, 5.551], [2.582, 8.325, 13.01], [7.551, 1.32, 11.394], [0.986, 2.712, 8.379], [5.941, 8.342, 8.879], [6.418, 5.698, 6.278], [5.719, 9.681, 7.95], [10.002, 9.292, 10.11], [9.831, 7.383, 11.886], [4.353, 1.982, 7.957], [0.433, 1.247, 5.895], [5.031, 0.62, 5.848], [8.786, 10.09, 6.285], [1.808, 8.862, 15.862], [5.408, 8.421, 10.412], [4.362, 2.941, 10.302], [1.553, 7.498, 8.789], [9.752, 8.802, 6.022], [9.444, 0.815, 5.433], [1.853, 4.984, 5.456], [2.726, 5.356, 11.678], [0.033, 5.213, 9.982], [6.29, 6.471, 14.626], [1.969, 1.994, 9.449], [3.172, 4.258, 12.706], [8.504, 1.62, 14.37], [6.018, 1.028, 11.97], [0.121, 3.906, 9.026], [8.699, 10.322, 7.9], [7.595, 8.268, 9.166], [6.345, 4.798, 10.513], [2.445, 7.98, 14.584], [0.179, 6.554, 9.091], [3.782, 0.348, 9.959], [2.088, 3.343, 7.39], [1.201, 5.143, 11.086], [8.604, 9.6, 9.358], [4.851, 4.43, 9.859], [7.803, 0.034, 10.434], [7.714, 2.608, 10.381], [5.295, 6.881, 6.421], [8.129, 0.254, 15.094], [7.824, 0.614, 23.922], [7.496, 9.364, 22.109], [7.458, 5.861, 19.816], [4.85, 7.118, 17.727], [0.559, 9.286, 18.508], [10.265, 0.619, 23.871], [4.967, 9.371, 21.913], [1.267, 7.69, 20.354], [2.417, 6.084, 19.732], [1.133, 4.114, 22.398], [2.573, 4.113, 23.924], [5.014, 7.619, 23.871], [8.97, 5.865, 23.498], [8.816, 4.303, 20.008], [7.824, 4.114, 23.926], [2.246, 2.364, 22.11], [1.755, 2.24, 19.33], [7.339, 4.012, 16.381], [6.98, 7.76, 13.881], [0.554, 3.563, 15.739], [6.803, 0.829, 20.286], [2.574, 0.614, 23.924], [9.871, 2.028, 19.042], [8.342, 9.595, 19.008], [4.434, 10.229, 19.121], [7.496, 2.366, 22.11], [3.718, 5.864, 23.499], [3.719, 9.363, 23.498], [6.383, 4.116, 22.399], [2.485, 2.972, 15.33], [10.32, 4.677, 18.666], [9.836, 8.531, 19.734], [2.246, 9.364, 22.109], [5.652, 5.445, 13.58], [6.561, 7.621, 20.289], [9.174, 6.685, 19.127], [1.324, 4.192, 20.184], [2.178, 0.82, 17.831], [6.318, 4.108, 20.252], [0.267, 8.478, 15.974], [1.25, 9.062, 12.416], [8.119, 2.382, 19.829], [1.132, 0.615, 22.398], [8.97, 2.365, 23.499], [10.265, 4.12, 23.868], [10.219, 2.372, 21.914], [3.669, 2.679, 19.086], [7.824, 7.614, 23.923], [1.134, 7.615, 22.396], [8.969, 9.364, 23.498], [2.574, 7.613, 23.922], [10.218, 9.374, 21.912], [10.217, 5.873, 21.912], [6.26, 9.533, 19.533], [2.913, 8.601, 17.057], [1.635, 0.498, 20.301], [2.598, 9.509, 19.098], [2.246, 5.863, 22.109], [5.15, 3.779, 18.535], [6.383, 7.615, 22.398], [6.421, 5.717, 18.101], [6.383, 0.614, 22.397], [1.176, 6.052, 18.267], [7.496, 5.864, 22.112], [10.265, 7.62, 23.868], [3.874, 5.364, 18.438], [3.719, 2.364, 23.5], [4.968, 2.37, 21.915], [5.014, 4.119, 23.87], [5.014, 0.616, 23.87], [4.967, 5.873, 21.914], [4.819, 10.068, 11.35], [3.675, 7.696, 19.345], [7.376, 6.905, 11.674], [5.099, 6.975, 15.684], [2.812, 6.825, 12.424], [5.03, 3.008, 13.829], [3.05, 1.246, 16.118], [9.846, 0.175, 17.038], [4.737, 0.992, 15.237], [6.07, 8.655, 17.704], [1.132, 3.367, 17.662], [6.078, 9.563, 15.428], [7.128, 2.838, 18.105], [0.753, 5.227, 14.847], [3.164, 5.509, 14.838], [9.669, 6.977, 14.616], [9.34, 4.299, 16.897], [7.538, 5.8, 15.445]]}, "structure_after_r2SCAN": {"cell_angstrom": [10.5, 10.5, 29.0], "elements": "O Si O Si O O O Si Si Si Si O O O O O O O Si O O O O O O O O Si Si O O O Si Si Si Si O O O O O Si O Si Si O O Si O O O Si Si Si O O Si O O O O O O O O O O Si Si O O Si O O O Hf Hf O O O O Hf Hf O O Hf O O O Hf Hf O Hf O O O O O O Hf Hf Hf O Hf Hf O O O O O O O O O Hf Hf Hf O O O O Hf Hf O O O Hf O O Hf O Hf Hf O Hf O O O O Hf O O O O Sn O Sr O O Sr Sn Sr O O O Sr O O Sr Sr O O", "tags": "000111001000100001110011001000101100001100001110000111111100111110111110122111221122221221111121112222111211111111122221222222111121212122122222111111111111111111", "positions_angstrom": [[5.39, 8.342, 5.708], [2.246, 3.444, 5.791], [2.34, 6.485, 7.775], [0.345, 8.488, 11.119], [8.958, 5.024, 10.531], [5.389, 4.837, 16.018], [1.194, 2.421, 5.074], [0.856, 8.887, 6.29], [7.717, 4.174, 9.883], [4.861, 2.137, 6.406], [2.404, 6.354, 6.146], [0.125, 1.775, 7.399], [9.968, 2.68, 14.677], [1.341, 10.381, 5.852], [5.27, 7.155, 8.023], [6.27, 3.005, 6.418], [5.158, 4.375, 8.266], [3.737, 5.629, 10.3], [3.654, 1.795, 9.424], [2.176, 11.023, 14.726], [3.773, 2.955, 5.499], [7.704, 4.504, 8.302], [7.628, 3.778, 14.356], [3.751, 9.573, 12.827], [3.962, 6.274, 5.778], [1.108, 8.76, 7.887], [1.76, 8.061, 10.257], [6.443, 4.4, 7.271], [5.823, 9.786, 6.321], [7.312, 9.922, 5.732], [8.514, 2.0, 12.509], [1.628, 7.661, 5.551], [2.482, 8.596, 12.944], [7.558, 1.446, 11.343], [0.986, 2.712, 8.379], [5.941, 8.342, 8.879], [6.418, 5.698, 6.278], [5.719, 9.681, 7.95], [10.012, 9.382, 10.022], [9.81, 7.49, 11.799], [4.353, 1.982, 7.957], [0.433, 1.247, 5.895], [5.031, 0.62, 5.848], [8.786, 10.09, 6.285], [1.796, 9.652, 15.54], [5.373, 8.384, 10.372], [4.287, 3.041, 10.302], [1.553, 7.498, 8.789], [9.752, 8.802, 6.022], [9.444, 0.815, 5.433], [1.853, 4.984, 5.456], [2.724, 5.609, 11.654], [0.036, 5.232, 9.972], [6.057, 7.398, 14.087], [2.001, 1.922, 9.396], [3.24, 4.56, 12.685], [8.474, 2.366, 14.145], [6.109, 1.123, 12.038], [0.121, 3.906, 9.026], [8.699, 10.322, 7.9], [7.597, 8.298, 9.171], [6.32, 4.82, 10.522], [2.212, 8.357, 14.521], [0.168, 6.554, 9.046], [4.054, 0.41, 10.119], [2.088, 3.343, 7.39], [1.215, 5.257, 11.063], [8.577, 9.647, 9.363], [4.801, 4.508, 9.848], [7.812, 0.075, 10.474], [7.629, 2.602, 10.183], [5.295, 6.881, 6.421], [7.901, 1.124, 14.943], [8.027, 1.539, 23.45], [7.699, 10.289, 21.637], [7.624, 6.727, 19.357], [5.096, 7.93, 17.38], [0.523, 10.198, 18.223], [10.468, 1.544, 23.4], [5.17, 10.295, 21.441], [1.498, 8.608, 19.877], [2.653, 6.98, 19.341], [1.337, 5.039, 21.926], [2.776, 5.038, 23.452], [5.218, 8.544, 23.399], [9.173, 6.789, 23.026], [9.007, 5.179, 19.453], [8.027, 5.039, 23.455], [2.45, 3.289, 21.638], [1.7, 3.106, 18.871], [7.41, 5.115, 15.944], [6.349, 8.717, 13.073], [0.514, 4.243, 15.353], [6.854, 1.752, 19.79], [2.777, 1.538, 23.452], [9.896, 2.655, 18.676], [8.319, 10.415, 18.65], [4.395, 11.166, 18.686], [7.699, 3.29, 21.639], [3.922, 6.788, 23.027], [3.922, 10.288, 23.026], [6.587, 5.04, 21.927], [2.398, 3.634, 15.115], [10.483, 5.827, 18.179], [9.822, 9.491, 19.437], [2.449, 10.289, 21.638], [5.52, 6.163, 13.227], [6.67, 8.464, 19.798], [9.346, 7.609, 18.736], [1.461, 5.147, 19.705], [1.939, 1.625, 17.397], [6.482, 4.989, 19.746], [0.21, 9.51, 15.662], [1.134, 9.269, 12.309], [8.215, 3.281, 19.343], [1.336, 1.539, 21.927], [9.173, 3.29, 23.028], [10.468, 5.044, 23.396], [10.422, 3.296, 21.442], [3.641, 3.48, 18.366], [8.028, 8.539, 23.452], [1.337, 8.539, 21.924], [9.172, 10.289, 23.026], [2.777, 8.538, 23.45], [10.421, 10.298, 21.44], [10.421, 6.798, 21.441], [6.173, 10.439, 19.17], [2.854, 9.528, 16.775], [1.74, 1.408, 19.882], [2.586, 10.314, 18.734], [2.449, 6.788, 21.638], [5.243, 4.496, 18.074], [6.587, 8.539, 21.926], [6.74, 6.62, 17.537], [6.586, 1.538, 21.926], [1.517, 6.992, 17.76], [7.7, 6.788, 21.64], [10.468, 8.544, 23.397], [4.179, 6.188, 18.175], [3.922, 3.288, 23.028], [5.172, 3.295, 21.444], [5.217, 5.043, 23.399], [5.218, 1.541, 23.398], [5.171, 6.798, 21.442], [5.089, 9.974, 11.526], [3.906, 8.568, 18.932], [7.455, 6.928, 11.589], [5.059, 7.846, 15.316], [2.765, 7.095, 12.374], [5.214, 3.584, 13.51], [3.041, 1.933, 15.832], [9.675, 0.96, 16.763], [4.83, 1.928, 15.168], [6.098, 9.582, 17.31], [0.98, 4.273, 17.292], [5.922, 10.402, 15.067], [7.279, 3.771, 17.551], [0.854, 5.811, 14.368], [3.251, 5.967, 14.845], [9.917, 7.638, 14.508], [9.401, 5.491, 16.38], [7.509, 6.899, 14.708]]}, "run_times": ["melt and quench of 2 cells with the learned potential PET-MAD, 64 runs (162 atoms): 2,131 to 4,715 s each on 4 vCPUs (AMD EPYC, Intel Xeon).", "r²SCAN relaxation, 127 runs (162 atoms): 116 to 2,075 s each on 16 vCPUs (AMD EPYC, Intel Xeon).", "HSE06 single point, 3 runs (162 atoms): 518 to 958 s each on 16 vCPUs (AMD EPYC)."]}